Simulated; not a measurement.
{"material": "amorphous Al₇₃Y₂₁Si₆ oxynitride with 31% N", "family": "silicate glasses and oxynitrides", "design": {"base": "Al", "second": "Si", "second_percent": 6, "third": "Y", "third_percent": 21, "fourth": null, "fourth_percent": 0, "nitrogen": 31}, "nominal_atomic_percent": {"Al": 31.4, "N": 17.66, "O": 39.32, "Si": 2.58, "Y": 9.03}, "method": "One cell of this glass, which learned potentials quenched from the melt and DFT then relaxed. One cell's values scatter about the glass's. Springs kept the hot anions from pairing. So fast a quench leaves more disorder than a real glass has, and the composition may really crystallise or unmix. VASP then calculated the cells in r²SCAN+rVV10 at one k-point, without spin. A cell counts as relaxed if no force is over 0.15 eV/Å. A learned potential proposes how the ions follow a strain or a field, and directions in which it slides are pinned. That can leave one cell's modulus a fifth too high. The moduli are Voigt's averages, an upper bound. Neighbours are counted within 1.32 times the cation's usual distance to its three nearest anions, and their means are over the cations. The mean bond length averages each kind of bond's median. The formation energy is from the elements' crystals and molecules, whose runs had their own cutoff and k-meshes, with no correction. The electrons' responses are plain r²SCAN's. The spectrum is of independent electrons on a finer mesh, with the empty bands raised by HSE06's shift. Tauc's line is fitted where α is 30,000 to 200,000 per cm, and no gap is given where it ends well below the cells' lowest transitions. The index is at 633 nm, from ε∞ in a finite field, with that spectrum's dispersion.", "check_against_measurements": {"summary": "Against measurements on dense films and bulk glasses of oxides and oxynitrides, this method's mean error, and its root-mean-square error in a change, were: density 1% low and 5% (45 cases); Young's modulus 18% low and 21% (29 cases); index 1% high and 3% (34 cases); dielectric constant κ 3% low and 37% (76 cases); Tauc gap 13% low and 23% (31 cases, and 1 with no value). Over amorphous materials of all sorts, they were 1% high and 2% for 50 bond lengths, and 1% high and 13% for 53 coordination numbers. No formation energy or thermal conductivity was compared.", "properties": {"density": {"bar": "met", "least_change_taken_as_resolved": "12%"}, "Young's modulus": {"bar": "missed, with an error in a change of 21% (23% among films), against a bar of 11% and 64% for predicting no change", "least_change_taken_as_resolved": "26%"}, "refractive index": {"bar": "missed, with an error in a change of 4.1% among films, against a bar of 3.5% and 19% for predicting no change", "least_change_taken_as_resolved": "7%"}, "dielectric constant κ": {"bar": "missed, with an error in a change of 37% (45% among films), against a bar of 15% and 90% for predicting no change", "least_change_taken_as_resolved": "45%"}, "Tauc gap": {"bar": "missed, with an error in a change of 23%, against a bar of 9% and 39% for predicting no change", "least_change_taken_as_resolved": "26%"}, "mean bond length": {"bar": "missed, with an error in a change of 2.7% among films, against a bar of 2% and 22% for predicting no change", "least_change_taken_as_resolved": "4%"}, "mean coordination number": {"bar": "missed, with an error in a change of 13% (15% among films), against a bar of 10% and 69% for predicting no change", "least_change_taken_as_resolved": "17%"}}}, "atoms_in_the_cell": {"Al": 31, "N": 18, "O": 39, "Si": 3, "Y": 9}, "density_g_per_cm3": 3.565, "youngs_modulus_gpa": 126.597, "mean_coordination": 4.605, "mean_bond_length_angstrom": 1.959, "formation_energy_ev_per_atom": -2.697, "bulk_modulus_gpa": 107.229, "shear_modulus_gpa": 48.57, "failures": [], "structure_from_the_learned_potential": {"cubic_cell_side_angstrom": 10.674, "positions_angstrom": {"Al": [[7.269, 2.247, 2.036], [0.605, 5.575, 3.177], [2.965, 9.289, 9.481], [3.581, 7.54, 7.668], [2.135, 0.524, 0.707], [3.097, 8.751, 2.031], [4.723, 4.699, 7.422], [7.561, 1.1, 9.721], [0.569, 8.707, 7.523], [8.538, 1.297, 4.578], [1.121, 0.005, 3.629], [9.735, 6.829, 5.446], [5.118, 0.386, 0.827], [2.53, 1.986, 5.2], [1.961, 7.998, 4.875], [10.323, 10.133, 9.857], [0.541, 4.83, 0.652], [6.803, 6.467, 9.382], [5.894, 5.052, 1.548], [5.124, 3.535, 4.961], [2.366, 5.067, 5.551], [10.643, 2.247, 9.604], [6.965, 10.484, 6.564], [7.224, 7.959, 3.234], [9.556, 0.501, 7.295], [2.122, 4.241, 8.469], [1.836, 1.076, 7.755], [7.589, 2.727, 7.276], [8.845, 10.257, 1.919], [9.504, 9.276, 4.974], [8.354, 4.057, 10.433]], "N": [[0.296, 8.248, 5.735], [8.689, 6.891, 6.988], [8.489, 2.631, 3.363], [10.064, 5.274, 4.581], [10.458, 6.22, 1.623], [10.048, 3.434, 0.158], [4.454, 8.306, 9.24], [1.682, 1.182, 2.322], [7.246, 8.233, 8.998], [6.015, 0.036, 9.93], [9.655, 10.607, 3.644], [2.267, 9.235, 3.589], [8.618, 9.653, 6.714], [9.031, 1.867, 6.273], [5.689, 1.441, 2.188], [0.975, 2.671, 8.174], [4.154, 4.908, 5.674], [10.0, 8.551, 8.908]], "O": [[5.816, 6.042, 0.028], [6.939, 5.646, 5.282], [5.921, 3.148, 6.588], [4.266, 4.477, 1.149], [5.621, 4.215, 3.382], [2.933, 0.218, 8.856], [7.3, 3.922, 1.238], [8.686, 7.846, 4.288], [8.42, 4.289, 7.047], [3.699, 5.92, 8.293], [6.925, 0.465, 4.935], [5.82, 8.486, 4.116], [6.722, 6.375, 2.573], [4.093, 2.124, 4.357], [3.205, 1.419, 6.7], [1.17, 0.922, 5.116], [9.995, 9.592, 0.786], [1.977, 6.262, 4.223], [0.533, 10.538, 7.605], [9.286, 0.806, 9.109], [1.436, 5.134, 7.048], [3.817, 3.497, 8.423], [3.657, 1.366, 0.375], [1.728, 3.519, 4.973], [1.768, 4.985, 10.071], [7.805, 8.853, 1.867], [3.391, 7.692, 5.924], [8.248, 1.072, 0.955], [2.067, 8.295, 8.297], [6.994, 1.106, 7.805], [2.314, 9.386, 0.456], [7.566, 2.891, 9.31], [8.325, 5.746, 9.951], [6.309, 5.635, 7.852], [4.528, 9.755, 1.843], [3.626, 7.095, 2.003], [0.745, 0.815, 10.33], [5.595, 9.748, 7.362], [1.247, 4.124, 2.218]], "Si": [[5.844, 9.249, 8.964], [7.58, 5.657, 6.759], [8.593, 8.311, 7.922]], "Y": [[9.179, 7.533, 0.437], [5.051, 10.608, 3.796], [3.639, 6.186, 10.637], [10.519, 3.642, 6.232], [4.717, 6.555, 4.113], [3.637, 2.749, 2.175], [4.71, 1.503, 8.307], [8.077, 4.839, 3.567], [10.509, 2.4, 2.217]]}}, "structure_relaxed_by_dft": {"cubic_cell_side_angstrom": 10.655, "positions_angstrom": {"Al": [[7.274, 2.256, 2.027], [0.611, 5.56, 3.168], [2.944, 9.269, 9.461], [3.574, 7.53, 7.652], [2.15, 0.525, 0.716], [3.078, 8.718, 2.026], [4.716, 4.681, 7.407], [7.554, 1.099, 9.711], [0.565, 8.679, 7.515], [8.525, 1.31, 4.57], [1.122, 0.001, 3.641], [9.712, 6.816, 5.436], [5.125, 0.375, 0.842], [2.552, 1.985, 5.189], [1.949, 7.975, 4.866], [10.325, 10.109, 9.847], [0.515, 4.835, 0.634], [6.786, 6.453, 9.357], [5.875, 5.05, 1.546], [5.136, 3.54, 4.944], [2.353, 5.045, 5.531], [10.621, 2.235, 9.581], [6.944, 10.469, 6.554], [7.2, 7.962, 3.233], [9.536, 0.491, 7.294], [2.112, 4.239, 8.452], [1.834, 1.063, 7.697], [7.572, 2.712, 7.273], [8.841, 10.253, 1.925], [9.487, 9.266, 4.972], [8.332, 4.057, 10.404]], "N": [[0.287, 8.234, 5.725], [8.66, 6.867, 6.969], [8.489, 2.654, 3.359], [10.058, 5.266, 4.576], [10.35, 6.169, 1.645], [10.025, 3.433, 0.144], [4.439, 8.292, 9.221], [1.711, 1.185, 2.348], [7.225, 8.215, 8.976], [6.023, 0.023, 9.932], [9.653, 10.608, 3.65], [2.22, 9.189, 3.562], [8.597, 9.632, 6.702], [9.016, 1.857, 6.267], [5.705, 1.434, 2.193], [0.978, 2.659, 8.153], [4.139, 4.892, 5.659], [9.969, 8.53, 8.897]], "O": [[5.818, 6.064, 0.044], [6.943, 5.589, 5.253], [5.919, 3.157, 6.579], [4.271, 4.443, 1.079], [5.556, 4.236, 3.336], [2.909, 0.213, 8.83], [7.288, 3.926, 1.23], [8.664, 7.84, 4.279], [8.416, 4.265, 7.061], [3.69, 5.908, 8.266], [6.92, 0.473, 4.924], [5.799, 8.482, 4.126], [6.71, 6.385, 2.562], [4.113, 2.121, 4.352], [3.233, 1.458, 6.702], [1.225, 0.867, 5.161], [9.979, 9.568, 0.793], [1.975, 6.244, 4.212], [0.524, 10.505, 7.618], [9.274, 0.799, 9.102], [1.43, 5.119, 7.028], [3.81, 3.501, 8.439], [3.675, 1.358, 0.358], [1.715, 3.497, 4.937], [1.741, 5.0, 10.039], [7.768, 8.88, 1.88], [3.382, 7.694, 5.911], [8.259, 1.084, 0.961], [2.054, 8.256, 8.292], [6.983, 1.096, 7.8], [2.302, 9.368, 0.456], [7.545, 2.883, 9.295], [8.315, 5.739, 9.909], [6.295, 5.617, 7.833], [4.495, 9.741, 1.846], [3.627, 7.065, 2.005], [0.741, 0.827, 10.348], [5.579, 9.73, 7.348], [1.26, 4.136, 2.184]], "Si": [[5.827, 9.232, 8.95], [7.568, 5.622, 6.741], [8.573, 8.284, 7.904]], "Y": [[9.123, 7.523, 0.445], [5.039, 10.598, 3.801], [3.636, 6.171, 10.604], [10.492, 3.635, 6.223], [4.71, 6.539, 4.103], [3.659, 2.762, 2.172], [4.688, 1.511, 8.347], [8.114, 4.871, 3.502], [10.51, 2.393, 2.194]]}}, "run_times": ["melt and quench on the learned potential PET-MAD-S 1.6 (with VASP's single points, to correct its pressure), 6 runs (100 atoms): 2,697 to 6,159 s each on 4 vCPUs (AMD EPYC, Intel Xeon).", "r²SCAN+rVV10 relaxation in VASP, 6 runs (100 atoms): 226 to 430 s each on 16 vCPUs (AMD EPYC, Intel Xeon).", "r²SCAN response to a field in VASP, 4 runs (100 atoms): 1,004 to 1,939 s each on 16 vCPUs (AMD EPYC, Intel Xeon).", "r²SCAN+rVV10 force constants in VASP, 4 runs (100 atoms): 459 to 830 s each on 16 vCPUs (AMD EPYC, Intel Xeon).", "r²SCAN+rVV10 elastic constants in VASP, 6 runs (100 atoms): 644 to 913 s each on 16 vCPUs (AMD EPYC, Intel Xeon).", "HSE06 levels in VASP, 4 runs (100 atoms): 139 to 215 s each on 16 vCPUs (AMD EPYC).", "r²SCAN optical spectrum in VASP, 4 runs (100 atoms): 428 to 762 s each on 16 vCPUs (AMD EPYC, Intel Xeon)."]}